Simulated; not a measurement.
{"film": "amorphous In–Zn oxide (In:Zn = 1:2)", "defect": "a proton", "series": "Protons in whole cells of amorphous In–Ga–Zn oxides, from film to film", "method": "Plane-wave PAW DFT in our DFT code, at the one k-point (¼, ¼, ¼) and at the film's own fixed lattice. r²SCAN found the structures, with the middle of a smooth cutoff at 330 eV in the searches and then at 540 eV. HSE06, DD-PBE0 and HISS are single points at those structures, at 510 eV. DD-PBE0 has 1/ε∞ = 0.249 of exact exchange, by the film's calculated ε∞, and HISS is a double range-separated hybrid. An even number of electrons was relaxed without spin, and then tested for a lower magnetic state in r²SCAN, but not in the hybrids. \"HSE06, relaxed\" has each structure converged again in HSE06. The search alone was at the k-point (½, ½, ½). A site is named by the metals about its O in the perfect film. The proton was relaxed from three starts on every O, and from more on the lower ones, with no anneal of the film. The hydride was relaxed in holes throughout the cell, and again about the lowest. A minimum or a hop wasn't kept if its atoms that move over 0.5 Å are 20 or more, and form a chain across the cell, and so join their own images. A glass can relax for good when it's disturbed. So at low or limiting minima the defect was undone and the film relaxed, and any gain of over 0.05 eV was added back there, and at each minimum that is nearer to that film than to the first. That test can miss a gain, so a low site may still owe some of its depth to one. It can also find a gain that a form hadn't taken, which puts that form too high. At −1, H was also searched throughout the cell as a hydroxyl beside two electrons that metals trap, mostly by drawing two metals together as the O between them made way. That search was at (¼, ¼, ¼), and passed over any form whose undoing left the glass itself lower. Each such form has its own correction for images. It had no hops, so how fast it arises is unknown. The table's energies are r²SCAN single points at 540 eV on the search's structures. An O's lowest minimum may also be one that the search for hops came upon, and the low sites were searched hardest. The cell's lowest were relaxed again at 540 eV. A linear fit of ours, of the hybrids' energies to interatomic distances, then picked any further minima of charge +1 that a hybrid might put under the lowest, and up to three of those were converged too. One was passed over if it lay in another relaxed film, or if its own or a neighbour's undoing showed a gain in r²SCAN, or by that fit one of over half its depth in a hybrid. No value is the fit's. A formation energy has the Fermi level at the same method's conduction edge, with the atoms at rest, counts O from ½O₂ and H from ½H₂, and has Kumagai and Oba's correction for a charge's images, as the mean over the cell's converged structures at that charge. The level is the Fermi level at which the lowest forms that were found at the two charges tie, wherever they lie in the cell. It's counted from that edge, so one in the gap is negative. Lengths, charges and harmonic wavenumbers are r²SCAN's. In, Ga and Zn count as bonded to O within 2.65, 2.35 and 2.5 Å, and to H within 2.45, 2.2 and 2.25. A bond to O is broken or made if it passes that by 0.15 Å on both sides.", "film's_making": "The film is modelled by 7 cubic, periodic and stoichiometric cells of 156 atoms, with no surface and no hydrogen of their own. A learned potential cooled each from a melt, at 10 K/ps from 1,900 to 700 K, at no pressure. 1 more of this film's cells was dropped for beginning to crystallise. r²SCAN relaxed the cells to zero pressure, though a cube keeps a shear stress of about 1 GPa, and aged them: it put a vacancy (neutral, and +2) or a proton at each O, or a hydride beside each metal atom, relaxed, undid that and relaxed again, and kept any form that was over 0.04 eV lower with no O–O or metal–metal bond. A wider search can still find lower ones. A sputtered or ALD film isn't made so, and its structure may differ.", "known_errors": "In six cells of different compositions, r²SCAN's search for the proton went on with more starts at every O and about 70% more hops, which lowered the lowest site in one, by 0.06 eV. An anneal by a learned potential, of 32 ps at up to 900 K, then led to a deeper site in two, by 0.12 and 0.18 eV (9 and 15% of the long-range barrier), or in all six, by up to 0.5, if changes that span the cell count. None of those cells was of lowered density. Some of a site's depth in a hybrid may be a gain of the film's that r²SCAN lacks. The remaining tests were of defects at single sites in such films. Forms in five compositions were relaxed again in cells eight times as large, in r²SCAN at the lower cutoff and with no new search. Some bare vacancies then gave their electrons to the band, and fell by 0.4 to 1.5 eV (30% of r²SCAN's gap or more), so the small cell can hold forms that a film wouldn't. They were all three neutral ones whose filled level lay within 0.3 eV of the conduction edge, three of 13 from there to 0.7, and seven of nine at +1 within 0.6, but none of 13 deeper forms. With electrons kept at the defect, 39 levels moved by 0.05 eV (root mean square; 4% of that gap), and 81 formation energies by 0.06, but 20 others, in which more than five atoms move over 0.5 Å, by 0.18 (15%). At the same structures, 16 r²SCAN levels differed in VASP by 0.04 eV, and 40 formation energies by 0.07 (root mean squares; 3 and 5% of the gap). From each method's conduction edge, 29 levels lay on average 0.57 eV higher in r²SCAN than in the RPA with G₀W₀'s edge, and 0.40 higher in HSE06 (19 and 14% of G₀W₀'s gap). DD-PBE0's and HISS's differed from the RPA's by 2 and 5% of it (root mean squares), though their gaps are 17% wider. Those tests were made before the hydroxyl was searched at −1. With about twice the starts its energy stayed within 0.05 eV at 17 of 24 sites, fell at six, by up to 0.3 eV (about 25% of r²SCAN's gap), and rose at one, by 0.4. A site then also starts from the whole cell's other minima, which lowered about one in eight, by a median of 0.3 eV and up to 1.2. Others may be missed by as much. In cells eight times as large, 20 forms with two electrons trapped beside one H were relaxed again too. Five of the nine whose filled level lay over r²SCAN's conduction edge or within 0.3 eV of it gave them to the band, but none of 11 deeper ones. With their electrons kept, their levels moved by 0.05 eV (root mean square; 3% of r²SCAN's gap). With the hydroxyl, 13 r²SCAN levels differed in VASP by 0.02 eV (2% of the gap), and 11 lay on average 0.57 eV over the RPA's, HSE06's 0.36 over, DD-PBE0's 0.04 under and HISS's 0.06 over (19, 12, 1 and 2% of G₀W₀'s gap). The correction for images puts its whole charge at the H, which by a model of two point charges lowers its level by about 0.02 eV.", "lab_check": "We found no measured thermodynamic level or formation energy of this defect in an amorphous film, so those and their trends with composition are unchecked. r²SCAN and HSE06 make H a shallow donor in crystalline ZnO, In₂O₃ and β-Ga₂O₃, as H or muonium is observed to be, while DD-PBE0 and HISS put its (+1/−1) level 0.3 eV under β-Ga₂O₃'s conduction edge. In dense amorphous InGaZnO₄ each method makes the lowest H⁺ stabler than the lowest H⁻ up to the conduction edge, in all eight cells, and in HSE06 no neutral atom was stable at any of 58 sites, as measured carriers and muons imply. A hydroxyl beside two trapped electrons, which was searched after that check, is stabler than the cell's lowest H⁺ at the edge in one of them in DD-PBE0 and HISS, and in none in r²SCAN or HSE06. With no bar set, H⁻'s filled level there (at the 50 or so sites where it stood out from the valence band) was on average 27% shallower in HSE06 than a measured state that grows with H but may be OH's, and 3 to 6% deeper in HISS and DD-PBE0. Five of hydrogen's harmonic wavenumbers in crystalline ZnO and In₂O₃ were 5.3% from measured ones in r²SCAN (root mean square, with the stretches' anharmonicity taken out), which just misses our bar of 5%. HSE06's gap of amorphous InGaZnO₄ is 21% under measured ones, and DD-PBE0's and HISS's are 8 to 9% over.", "cell": {"name": "cell 6", "atoms": "In24 Zn48 O84", "side_Å": 12.61, "film's_density_g/cm³": 6.17, "defects_per_cm³": "5e+20"}, "table_in_r²SCAN": {"columns": "the O and its metals; and at its lowest minimum, H's distances to that O and to the next in Å, the furthest move of an atom of the film in Å, and the energy. Energies are in eV, over the table's lowest.", "rows": ["72 InZn3 0.993 1.75 0.8 0.82", "73 In4 0.996 1.76 0.3 0.91", "74 InZn3 0.972 2.27 1.1 0.38", "75 InZn3 0.997 1.71 0.5 0.96", "76 Zn4 0.973 2.18 1.2 0.45", "77 Zn4 1.012 1.58 0.6 0.56", "78 Zn4 1.060 1.41 0.8 0.42", "79 In3Zn 0.972 2.28 0.8 0.27", "80 Zn4 1.007 1.71 0.8 0.73", "81 InZn3 1.034 1.49 1.2 0.68", "82 In2Zn2 0.974 2.24 0.7 1.04", "83 In2Zn2 0.985 1.75 0.5 0.93", "84 In2Zn2 0.972 2.16 0.9 0.43", "85 In2Zn2 1.025 1.53 0.8 0.47", "86 InZn2 1.025 1.56 0.7 0.54", "87 In2Zn2 0.974 1.93 0.3 0.61", "88 In2Zn2 0.980 1.94 0.7 0.88", "89 Zn4 0.984 1.75 0.7 0.77", "90 InZn3 0.976 2.11 1.5 0.77", "91 In2Zn2 1.022 1.70 1.2 1.02", "92 InZn3 0.969 2.33 0.4 0.79", "93 In3 0.971 2.24 1.3 0.48", "94 InZn4 0.975 2.20 0.5 1.04", "95 In2Zn2 0.994 1.77 0.8 0.37", "96 InZn2 0.971 2.37 0.2 0.54", "97 In2Zn2 0.980 2.01 1.3 0.41", "98 In2Zn2 1.015 1.59 0.6 0.91", "99 InZn3 0.973 2.25 1.0 0.33", "100 InZn3 1.027 1.49 0.9 0.88", "101 In2Zn 1.009 1.67 0.6 0.53", "102 InZn3 1.002 1.66 0.6 0.81", "103 InZn3 0.997 1.71 0.6 0.68", "104 InZn3 0.986 1.82 1.4 0.59", "105 InZn3 0.983 1.89 1.1 0.66", "106 In2Zn2 0.972 2.45 0.6 1.16", "107 InZn3 1.022 1.61 0.5 1.04", "108 In2Zn2 0.975 1.96 0.9 0.85", "109 InZn3 1.013 1.59 1.4 0.27", "110 In3Zn 0.970 2.12 0.3 0.42", "111 In3 0.976 2.09 0.6 0.59", "112 In2Zn2 1.016 1.64 0.3 0.63", "113 In2Zn2 0.973 2.50 0.6 1.00", "114 InZn3 1.018 1.61 0.5 0.52", "115 Zn4 1.001 1.73 0.9 0.47", "116 In2Zn2 0.969 2.39 0.7 1.30", "117 In2Zn2 0.981 1.83 0.4 1.25", "118 InZn3 0.972 2.37 0.4 0.77", "119 In2Zn2 0.985 1.85 0.5 0.90", "120 InZn3 0.977 2.12 1.0 0.71", "121 In2Zn2 0.990 1.81 0.6 0.91", "122 InZn3 0.970 2.50 0.6 1.06", "123 InZn3 0.972 2.25 0.8 1.01", "124 In2Zn2 0.972 2.32 0.8 1.56", "125 In2Zn 1.000 1.74 0.9 0.79", "126 In2Zn2 1.010 1.56 1.2 0.98", "127 In2Zn2 0.968 2.67 0.7 0.89", "128 In2Zn2 0.994 1.78 0.3 1.50", "129 InZn3 0.990 1.75 0.4 0.29", "130 Zn3 1.028 1.53 0.5 0.00", "131 InZn3 0.971 2.59 1.2 0.83", "132 In3Zn 0.975 2.02 0.4 1.36", "133 In2Zn2 1.007 1.54 0.9 0.82", "134 In4 0.973 2.26 1.0 0.81", "136 InZn3 1.007 1.64 0.9 0.84", "137 In2Zn2 0.968 2.17 0.9 0.76", "138 InZn3 1.031 1.54 0.9 0.72", "139 In2Zn2 0.971 2.21 0.3 0.53", "140 In2Zn2 0.994 1.73 0.6 0.82", "141 InZn3 0.974 2.35 0.5 0.45", "142 InZn3 0.989 1.69 1.1 1.30", "143 In3Zn 0.983 2.12 1.1 0.79", "144 InZn3 0.979 2.17 0.9 1.44", "145 In2Zn2 0.968 2.59 0.4 1.15", "146 In2Zn2 0.974 2.19 0.6 0.51", "147 Zn4 0.967 2.33 0.8 0.78", "148 InZn3 0.986 1.85 1.0 0.91", "149 Zn3 1.049 1.46 0.5 0.05", "150 In2Zn2 0.973 2.69 0.7 0.96", "151 In2Zn 0.966 2.57 0.8 0.33", "152 InZn3 0.971 2.33 0.4 0.70", "153 In2Zn2 0.970 2.04 0.5 0.76", "154 In3Zn 1.039 1.50 0.8 0.53", "155 In2Zn2 0.981 1.90 1.0 0.50"], "mean_eV": 0.75, "standard_deviation_eV": 0.31, "mean_by_metals_eV": {"In2Zn": "0.55 at 3 sites", "Zn4": "0.60 at 7 sites", "In3Zn": "0.68 at 5 sites", "InZn3": "0.76 at 28 sites", "In2Zn2": "0.86 at 31 sites"}}, "O_on_which_no_minimum_was_kept": {"InZn2": 1}, "cell's_gap_eV": {"r²SCAN": 1.11, "HSE06": 2.24, "DD-PBE0": 2.92, "HISS": 3.13, "HSE06, relaxed": 2.27}, "lowest_at_charge_+1": [{"site": "O 130 (Zn3)", "its_metals_in_the_perfect_film_(and_how_many_O_each_has)": "Zn at 1.86 Å (4 O), Zn at 1.90 Å (4 O), Zn at 1.90 Å (4 O)", "hydrogen_is": "a hydroxyl", "hydrogen": [{"nearest_O_Å": 1.027, "next_O_Å": 1.53, "between_those_O_Å": 2.53, "nearest_O's_metals": "Zn at 1.95 Å (4 O), Zn at 1.97 Å (4 O), Zn at 2.03 Å (4 O)", "Bader_charge_e": 0.63}], "H's_wavenumbers_cm⁻¹": [2511, 1253, 1110], "film's_change": {"furthest_move": "O by 0.50 Å"}, "atoms_within_3.5_Å_xyz": "H 0.00 0.00 0.00; O 0.71 -0.50 0.55; O -0.69 0.85 -1.06; Zn 1.82 1.05 0.96; Zn -0.69 -0.73 -2.16; Zn 0.78 1.98 -1.48; Zn 1.21 -2.30 -0.24; Zn 0.23 -1.26 2.30; O -1.82 -1.94 -1.06; Zn -2.46 1.65 -0.71; O 2.58 1.41 -0.81; O 0.55 -2.30 -2.23; O 0.98 2.13 2.39; In -2.83 -1.67 0.76; O -1.65 -1.52 2.62; O -3.42 0.28 0.45; O 0.66 -3.08 1.51", "formation_energy_eV": {"r²SCAN": -1.32, "HSE06": -1.19, "DD-PBE0": -0.89, "HISS": -0.88, "HSE06, relaxed": -1.15}}, {"site": "O 149 (Zn3)", "its_metals_in_the_perfect_film_(and_how_many_O_each_has)": "Zn at 1.87 Å (4 O), Zn at 1.87 Å (4 O), Zn at 1.91 Å (4 O)", "hydrogen_is": "a hydroxyl", "hydrogen": [{"nearest_O_Å": 1.047, "next_O_Å": 1.47, "between_those_O_Å": 2.48, "nearest_O's_metals": "Zn at 1.96 Å (4 O), Zn at 1.99 Å (4 O), Zn at 2.05 Å (4 O)", "Bader_charge_e": 0.63}], "H's_wavenumbers_cm⁻¹": [2239, 1311, 1136], "film's_change": {"furthest_move": "O by 0.50 Å"}, "atoms_within_3.5_Å_xyz": "H 0.00 0.00 0.00; O -0.41 0.56 -0.79; O 0.93 -0.80 0.80; Zn -0.38 -1.07 -1.93; Zn 1.12 1.73 -1.18; Zn 2.09 0.64 1.24; Zn -2.28 1.35 -0.46; O -1.54 -2.22 -0.81; Zn 1.51 -2.52 0.06; Zn 0.50 -1.53 2.52; O 2.86 1.10 -0.54; O -3.13 -0.02 0.72; In -2.53 -1.98 1.03; O 0.84 -2.62 -1.98; O 1.26 1.82 2.65", "formation_energy_eV": {"r²SCAN": -1.27, "HSE06": -1.13, "DD-PBE0": -0.83, "HISS": -0.8, "HSE06, relaxed": -1.1}}], "lowest_H⁻_at_charge_−1,_from_156_starts": [{"hydrogen_is": "H on metal", "hydrogen": [{"nearest_O_Å": 2.729, "its_metals": "Zn at 1.60 Å (3 O), Zn at 1.70 Å (4 O)", "Bader_charge_e": -0.38}], "H's_wavenumbers_cm⁻¹": [1582, 1248, 521], "film's_change": {"furthest_move": "O by 1.26 Å", "move_over_0.5_Å": "1 O", "bonds_broken": "1 Zn–O", "bonds_made": "1 Zn–O"}, "atoms_within_3.5_Å_xyz": "H 0.00 0.00 0.00; Zn -0.95 -0.38 -1.23; Zn 0.39 -1.51 0.67; O -0.56 -0.33 2.65; O -1.46 1.36 -2.02; O 1.71 -2.13 -0.79; O 2.09 -1.25 1.77; O 1.94 1.93 1.25; O -0.80 -2.97 0.56; O 2.06 1.23 -2.00; O -0.04 -0.59 -3.09; Zn -1.24 1.48 2.52; Zn 1.79 2.59 -0.61; Zn 0.34 1.37 -2.91; O -2.49 -1.42 -1.52; O -1.69 2.66 0.96; In 1.48 0.43 2.91", "formation_energy_eV": {"r²SCAN": 0.87, "HSE06": 0.72, "DD-PBE0": 0.4, "HISS": 0.3, "HSE06, relaxed": 0.67}}, {"hydrogen_is": "H on metal", "hydrogen": [{"nearest_O_Å": 2.76, "its_metals": "Zn at 1.60 Å (3 O), In at 1.95 Å (5 O)", "Bader_charge_e": -0.42}], "H's_wavenumbers_cm⁻¹": [1654, 913, 513], "film's_change": {"furthest_move": "O by 2.11 Å", "move_over_0.5_Å": "3 O and 2 Zn", "bonds_broken": "1 In–O and 3 Zn–O", "bonds_made": "1 In–O and 3 Zn–O"}, "atoms_within_3.5_Å_xyz": "H 0.00 0.00 0.00; Zn -1.22 -0.91 0.50; In 1.89 -0.47 0.08; O -1.45 1.36 -1.92; O 2.11 0.84 -1.69; O 2.18 1.62 1.01; O 1.45 -1.35 2.13; O -1.50 -2.37 -0.88; In 0.34 0.76 -2.94; Zn 0.22 -2.59 -1.73; O -1.40 -1.63 2.31; Zn 0.40 -0.03 3.17; Zn -1.60 2.70 -0.57; O 1.92 -2.45 -0.76; O -3.18 -0.72 0.35; Zn 0.82 2.92 1.49; O -0.18 1.86 2.82; O 0.35 -1.26 -3.13", "formation_energy_eV": {"r²SCAN": 1.02, "HSE06": 0.88, "DD-PBE0": 0.57, "HISS": 0.47, "HSE06, relaxed": 0.84}}], "level_(+1/−1)_with_H⁻_alone_at_−1,_from_the_conduction_edge_eV": {"r²SCAN": 1.1, "HSE06": 0.95, "DD-PBE0": 0.65, "HISS": 0.59, "HSE06, relaxed": 0.91}, "methods_agree_on_its_sign": true, "lowest_hydroxyls_beside_two_trapped_electrons_at_charge_−1,_from_405_starts": [{"hydrogen_is": "a hydroxyl", "hydrogen": [{"nearest_O_Å": 1.001, "next_O_Å": 1.67, "between_those_O_Å": 2.65, "nearest_O's_metals": "Zn at 2.12 Å (4 O), Zn at 2.14 Å (5 O), In at 2.19 Å (5 O)", "Bader_charge_e": 0.61}], "trapped_electrons": {"of_the_highest_filled_level": "Zn with 3 O has 14% (and gains 0.41 e), Zn with 3 O has 13% (and gains 0.38 e), Zn with 4 O has 6% (and gains 0.16 e)", "closest_of_those_metals": "Zn–Zn at 2.50 Å, against 2.57 in the perfect film"}, "H's_wavenumbers_cm⁻¹": [2997, 1205, 866], "film's_change": {"furthest_move": "O by 1.93 Å", "move_over_0.5_Å": "2 O, 2 Zn and 1 In", "bonds_broken": "4 Zn–O", "bonds_made": "1 In–O and 2 Zn–O"}, "atoms_within_3.5_Å_xyz": "H 0.00 0.00 0.00; O 0.23 0.35 0.91; O -0.08 -0.83 -1.44; Zn 0.38 2.38 0.32; In 0.51 -1.68 1.69; Zn -2.21 -0.50 -1.30; Zn 0.32 0.62 -2.70; Zn 2.08 -1.24 -1.51; Zn -0.86 1.18 2.55; O 0.29 2.44 -1.64; O 2.15 -2.04 0.27; Zn -0.48 -2.80 -1.31; O -2.84 -1.46 0.27; O -0.56 -3.21 0.69; O -2.84 1.34 -1.17; O -0.98 -1.01 3.08; O -1.19 2.92 1.29", "formation_energy_eV": {"r²SCAN": 0.78, "HSE06": 0.74, "DD-PBE0": 0.45, "HISS": 0.72, "HSE06, relaxed": 0.6}, "notes": ["Here, in r²SCAN and HSE06, the highest filled level lies over the conduction edge or within 0.3 eV of it, so in a larger cell the band may take its electrons.", "The film doesn't go back once this form is undone, but in r²SCAN stays 0.85 eV over where it began, which could hide a gain of its own."]}, {"hydrogen_is": "a hydroxyl", "hydrogen": [{"nearest_O_Å": 0.969, "next_O_Å": 2.59, "between_those_O_Å": 2.89, "nearest_O's_metals": "In at 2.21 Å (5 O), In at 2.34 Å (5 O), Zn at 2.45 Å (5 O)", "Bader_charge_e": 0.54}], "trapped_electrons": {"of_the_highest_filled_level": "Zn with 2 O has 21% (and gains 0.61 e), In with 4 O has 13% (and gains 0.49 e)", "closest_of_those_metals": "Zn–In at 2.63 Å, against 4.93 in the perfect film"}, "H's_wavenumbers_cm⁻¹": [3668, 782, 593], "film's_change": {"furthest_move": "Zn by 1.74 Å", "move_over_0.5_Å": "3 Zn, 3 O and 1 In", "bonds_broken": "1 In–O and 4 Zn–O", "bonds_made": "1 In–O and 3 Zn–O"}, "atoms_within_3.5_Å_xyz": "H 0.00 0.00 0.00; O -0.10 0.00 -0.96; O -2.09 -1.40 0.60; In 1.27 1.53 -1.77; In -2.43 -0.24 -1.07; In -0.84 2.68 0.54; In -0.55 -2.90 0.63; Zn 0.99 -1.78 -2.24; Zn 1.18 1.95 2.05; O -2.33 1.90 -1.05; O -0.19 -1.95 2.51; O 2.01 -0.24 -2.65; O -0.01 -3.19 -1.42", "formation_energy_eV": {"r²SCAN": 0.79, "HSE06": 0.61, "DD-PBE0": 0.31, "HISS": 0.37, "HSE06, relaxed": 0.57}, "notes": ["The film doesn't go back once this form is undone, but in r²SCAN stays 0.05 eV over where it began, which could hide a gain of its own."]}, {"hydrogen_is": "a hydroxyl", "hydrogen": [{"nearest_O_Å": 0.98, "next_O_Å": 1.75, "between_those_O_Å": 2.69, "nearest_O's_metals": "In at 2.31 Å (5 O), In at 2.45 Å (6 O), In at 2.63 Å (6 O)", "Bader_charge_e": 0.58}], "trapped_electrons": {"of_the_highest_filled_level": "In with 5 O has 14% (and gains 0.49 e), In with 4 O has 13% (and gains 0.49 e), Zn with 3 O has 9% (and gains 0.20 e)", "closest_of_those_metals": "In–Zn at 2.73 Å, against 2.91 in the perfect film"}, "H's_wavenumbers_cm⁻¹": [3416, 931, 771], "film's_change": {"furthest_move": "O by 2.81 Å", "move_over_0.5_Å": "2 O", "bonds_broken": "2 In–O and 1 Zn–O", "bonds_made": "1 In–O and 1 Zn–O"}, "atoms_within_3.5_Å_xyz": "H 0.00 0.00 0.00; O -0.38 -0.04 -0.90; O 1.18 -0.22 1.28; In 1.77 -0.29 -1.70; Zn 0.53 1.46 1.95; Zn 0.09 -1.57 2.03; In -2.02 -2.00 -0.25; O -1.88 -1.35 1.74; O -0.05 -2.89 0.47; O 1.54 2.01 -1.69; In -0.50 1.91 -2.37; O -1.27 1.84 2.52; Zn 1.63 -3.01 -0.42; Zn -1.11 -0.90 -3.19", "formation_energy_eV": {"r²SCAN": 0.83, "HSE06": 0.64, "DD-PBE0": 0.33, "HISS": 0.4, "HSE06, relaxed": 0.61}, "notes": ["Here, in r²SCAN, the highest filled level lies over the conduction edge or within 0.3 eV of it, so in a larger cell the band may take its electrons.", "The film doesn't go back once this form is undone, but in r²SCAN stays 1.79 eV over where it began, which could hide a gain of its own."]}], "that_level_with_the_lower_of_H⁻_and_a_hydroxyl_beside_two_trapped_electrons_eV": {"r²SCAN": 1.05, "HSE06": 0.9, "DD-PBE0": 0.6, "HISS": 0.59, "HSE06, relaxed": 0.86}, "methods_agree_on_that_one's_sign": true, "note_on_it": "In r²SCAN it rests on a shallow trap, whose electrons the band may take in a larger cell.", "notes": ["The defect was undone at 90 minima of charge +1, and the film gained under 0.05 eV at each."], "run_times": ["rough r²SCAN relaxations of a search, in our DFT code, 177 runs (156 to 157 atoms): 70 to 2,900 s each on 4 vCPUs (AMD EPYC, Intel Xeon).", "r²SCAN single points at the search's sites, with the search for lower states, in our DFT code, 4 runs (157 atoms): 36 to 120 s each on one H200.", "r²SCAN single points at the search's sites, with the search for lower states, in our DFT code (157 atoms): 13 s on one H100.", "r²SCAN relaxation and single point, in our DFT code, 5 runs (156 to 157 atoms): 10 to 15 s each on one H200.", "single points in HSE06, DD-PBE0, HISS, with the search for lower states, in our DFT code, 17 runs (156 to 157 atoms): 33 to 56 s each on one H200.", "HSE06 relaxation and single point, in our DFT code, 5 runs (156 to 157 atoms): 18 to 28 s each on one H200.", "single points in r²SCAN, HSE06, DD-PBE0, HISS, with the search for lower states, in our DFT code (156 atoms): 98 s on one H200.", "single points in HSE06, with the search for lower states, in our DFT code (156 atoms): 31 s on one H200.", "the whole cell's rough r²SCAN force constants, by finite differences, in our DFT code, 14 runs (157 atoms): 100 to 118 s each on one H200.", "r²SCAN saddle search and single point, in our DFT code, 12 runs (157 atoms): 12 to 16 s each on one H200.", "HSE06 saddle search and single point, in our DFT code, 12 runs (157 atoms): 23 to 34 s each on one H200.", "the molecule H₂ in each method, in our DFT code (2 atoms): 80 s on one H200.", "r²SCAN saddle search and single point, in our DFT code, 7 runs (157 atoms): 214 to 389 s each on 8 vCPUs (AMD EPYC, Intel Xeon).", "single points in HSE06, DD-PBE0, HISS, with the search for lower states, in our DFT code, 7 runs (157 atoms): 37 to 56 s each on one H100.", "HSE06 saddle search and single point, in our DFT code, 7 runs (157 atoms): 27 to 34 s each on one H100.", "the whole cell's rough r²SCAN force constants, by finite differences, in our DFT code, 7 runs (157 atoms): 119 to 164 s each on one H100.", "r²SCAN force constants by finite differences, in our DFT code, 4 runs (157 atoms): 10 to 13 s each on one H200.", "r²SCAN relaxation and single point, in our DFT code, 6 runs (156 to 157 atoms): 171 to 556 s each on 8 vCPUs (AMD EPYC, Intel Xeon).", "single points in HSE06, DD-PBE0, HISS, with the search for lower states, in our DFT code, 3 runs (157 atoms): 633 to 639 s each on 16 vCPUs (AMD EPYC).", "HSE06 relaxation and single point, in our DFT code, 3 runs (157 atoms): 412 to 1,413 s each on 16 vCPUs (AMD EPYC, Intel Xeon).", "r²SCAN force constants by finite differences, in our DFT code, 3 runs (157 atoms): 414 to 933 s each on 8 vCPUs (Intel Xeon)."]}